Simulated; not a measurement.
{"formula": "Ba2MgIr2Ga", "space_group": "Ibam", "property": "relaxed structure and formation energy", "method": {"name": "r²SCAN", "program": "our DFT code", "known_error": "On alloys and other crystals with few anions or none in our tests, it missed measured formation enthalpies by 0.05 eV per atom and volumes by 1.5% on average. Its competing phases and elements may have used any of our builds. Put on one zero, their energies agreed within 0.13 meV per atom in nine of ten, but about one magnetic run in fifty ended in another state."}, "notes": ["A learned potential took the relaxation's first steps, and DFT finished it. No distortion of lower symmetry was looked for, except any that an order of spins or orbitals brings, so the crystal may be unstable against one.", "The values with spin–orbit coupling rest on a further run, with no atom moved. All the others leave it out. In our tests on six compounds, our DFT code and VASP differed by 0.01 eV per atom on average in the coupling's effect on the formation energy.", "The hull is built from a list of measured and predicted phases of these elements, in the same method. Most of those were relaxed by a learned potential and then loosely by DFT, which in a few left the potential's cell as it was.", "In our tests the cohesive energies of 22 transition metals missed by 0.4 eV per atom on average, and a compound carries its elements' errors in proportion.", "The states at the Fermi level are averaged over about 0.1 eV.", "The formation energy is relative to bcc Ba, hcp Mg, fcc Ir and α-Ga.", "Our list of phases has no other structure of this formula, so none was compared."], "structure": {"cell": {"a": 6.121, "b": 15.912, "c": 6.226}, "sites": [["Ba", "8j", 0.2478, 0.3318, 0], ["Mg", "4a", 0, 0, 0.25], ["Ir", "8j", 0.228, 0.5906, 0], ["Ga", "4b", 0.5, 0, 0.25]], "relaxed_in": "r²SCAN", "before_relaxation": {"source": "a calculated one from the Alexandria database", "space_group": "Ibam", "cell": {"a": 6.226, "b": 15.861, "c": 6.311}, "sites": [["Ba", "8j", 0.249, 0.3316, 0], ["Mg", "4a", 0, 0, 0.25], ["Ir", "8j", 0.2296, 0.591, 0], ["Ga", "4b", 0.5, 0, 0.25]]}}, "values": {"formation_energy_eV_per_atom": -0.377, "energy_above_hull_meV_per_atom": 66, "cohesive_energy_eV_per_atom": 4.19, "band_gap_eV": 0.0, "states_at_fermi_level_per_eV_per_atom": 0.35, "unenhanced_sommerfeld_coefficient_mJ_per_K2_per_mol_of_atoms": 0.83, "density_g_per_cm3": 8.25, "volume_Å3_per_atom": 25.27, "magnetic_order": "none", "formation_energy_with_spin_orbit_eV_per_atom": -0.348, "band_gap_with_spin_orbit_eV": 0.0, "states_at_fermi_level_with_spin_orbit_per_eV_per_atom": 0.41, "dimensions_of_bonding": 3, "is_polar": false, "nearest_neighbours_Å": {"Ir–Ga": 2.54, "Mg–Ir": 2.7, "Ba–Ir": 3.16}, "neighbours": {"Ba": "5 Ir at 3.16 to 3.84 Å, 2 Ga at 3.45 Å, 2 Mg at 3.46 Å and 4 Ba (2 at 4.02 and 2 at 4.06 Å)", "Mg": "4 Ir at 2.70 Å, 2 Ga at 3.06 Å, 2 Mg at 3.11 Å and 4 Ba at 3.46 Å [distorted cuboctahedron]", "Ir": "2 Ga at 2.54 Å, 2 Mg at 2.70 Å and 5 Ba at 3.16 to 3.84 Å", "Ga": "4 Ir at 2.54 Å, 2 Mg at 3.06 Å, 2 Ga at 3.11 Å and 4 Ba at 3.45 Å [distorted cuboctahedron]"}, "lowest_mixture_of_other_formulas": [{"formula": "Ba2IrGa", "space_group": "R3m", "share_of_atoms": 0.667, "formation_energy_eV_per_atom": -0.464, "structure_is_from": "OQMD"}, {"formula": "MgIr", "space_group": "Cmce", "share_of_atoms": 0.333, "formation_energy_eV_per_atom": -0.401, "structure_is_from": "the Materials Project"}], "energy_above_that_mixture_meV_per_atom": 66}, "notes_on_the_results": {"notes": ["No lower state came from starting with parallel or opposed spins."]}, "run_times": {"relaxation_and_ground_state": ["The learned potential PET-MAD, first guess at the structure, which DFT may not use (12 atoms): 13 s on 4 vCPUs (Intel Xeon).", "Our DFT code, r²SCAN single point, 8 runs (12 atoms): from 17 s (120 k-points, light settings) to 68 s (120 k-points, spin-polarised, light settings) on 4 vCPUs, summing to 4.8 min.", "Our DFT code, r²SCAN single point, 4 runs: from 6 s (12 atoms, 288 k-points) to 22 s (24 atoms, 60 k-points, spin-polarised, light settings) on 16 vCPUs, summing to 47 s.", "Our DFT code, r²SCAN relaxation (12 atoms, 144 k-points, 6 steps): 15 s on 16 vCPUs (Intel Xeon).", "Our DFT code, r²SCAN single point with band energies (12 atoms, 147 k-points, bands at 169 k-points): 19 s on 16 vCPUs (AMD EPYC).", "Our DFT code, r²SCAN single point with density of states (12 atoms, 64 k-points, 512-point k-mesh for the density of states): 9 s on 16 vCPUs (AMD EPYC).", "Our DFT code, r²SCAN+SOC single point with density of states (12 atoms, 64 k-points, 512-point k-mesh for the density of states): 47 s on 16 vCPUs (Intel Xeon).", "Together these used 57 vCPU-minutes."]}}